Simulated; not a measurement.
{"formula": "Zr3Au", "space_group": "Pm-3n", "property": "relaxed structure and ground state", "method": {"name": "B3LYP", "program": "dft", "in_general": "The crystal is relaxed with density functional theory in a plane-wave PAW code, using B3LYP, a hybrid functional that was fitted to molecules, with a fifth of exact exchange, with spin. DFT starts from a learned potential's guess (PET-MAD or PET-OMat) where that lies near the starting structure, and from the starting structure too where the guess goes far. A few collinear magnetic orders are tried wherever a moment survives, and the relaxation keeps the starting symmetry unless such an order lowers it. All this is at 0 K, for perfectly ordered crystals, without zero-point energy, spin–orbit coupling, a Hubbard U or long-range dispersion forces. Here r²SCAN relaxes each crystal first and searches its magnetic orders. B3LYP then relaxes it again on a coarser k-mesh, and its energy is corrected to the usual mesh by the change that r²SCAN shows between the two. In HSE06, where we tested it, that leaves an error of about 2 meV per atom in an insulator, and up to 20 in a metal. Where both functionals give a crystal no moments and a gap of over 0.15 eV, and r²SCAN shows that the coarser mesh displaces its structure, that is corrected in the same way."}, "notes": ["B3LYP began from r²SCAN's result, and ran on a coarser k-mesh. Its energy is corrected to the usual mesh by the change that r²SCAN shows between the two, which in a metal leaves it uncertain by 5 to 20 meV per atom."], "values": {"volume_Å3_per_atom": 21.54, "density_g_per_cm3": 9.07, "formation_energy_eV_per_atom": -0.35, "band_gap_eV": 0.0, "magnetic_order": "none"}, "structure": {"cell": {"a": 5.565}, "sites": [["Zr", "6c", 0.25, 0, 0.5], ["Au", "2a", 0, 0, 0]], "relaxed_in": "B3LYP", "starting_structure": "a measured one from the Crystallography Open Database", "before_relaxation": {"space_group": "Pm-3n", "cell": {"a": 5.486}, "sites": [["Zr", "6c", 0.25, 0, 0.5], ["Au", "2a", 0, 0, 0]]}}, "measured": ["Measured at an unlisted temperature: a = 5.486 Å (Zeitschrift für Metallkunde 53, 433, 1962; COD 1510331). The relaxed volume is 4.4% larger."], "notes_on_the_results": {"notes": ["Relaxed Zr₃Au: space group Pm-3n, 8 atoms in the primitive cell, 21.54 Å³ per atom, 9.07 g/cm³", "Neighbours: Zr has 10 Zr (2 at 2.78 and 8 at 3.41 Å) and 4 Au at 3.11 Å. Au has 12 Zr at 3.11 Å [icosahedron].", "Formation energy: −0.350 eV per atom, from hcp Zr (space group P6_3/mmc) and fcc Au (space group Fm-3m).", "Magnetism: no moments. No lower state with moments came from a search in r²SCAN.", "r²SCAN had relaxed the crystal to 20.89 Å³ per atom.", "Band gap (B3LYP): none, so it is a metal."]}, "run_times": {"this_calculation": ["r²SCAN single point, 18 runs: from 5 s (8 atoms, 5×5×5 k-mesh) to 95 s (16 atoms, 128 k-points, spin-polarised, light settings) on 4 vCPUs, summing to 9.6 min.", "r²SCAN relaxation (8 atoms, 256 k-points, 4 steps): 13 s on 4 vCPUs (Intel Xeon Platinum 8259CL).", "B3LYP relaxation (8 atoms, 5×5×5 k-mesh, 5 steps): 7.7 min on 16 vCPUs (Intel Xeon).", "Together these used 2.7 vCPU-hours."]}}